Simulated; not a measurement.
{"formula": "SrCa2Zn2In2", "space_group": "R-3m", "property": "relaxed structure and formation energy", "method": {"name": "r²SCAN", "program": "dft", "known_error": "On alloys and other crystals with few anions or none in our tests, it missed measured formation enthalpies by 0.05 eV per atom and volumes by 1.5% on average. Its competing phases and elements may have used any of our builds. Put on one zero, their energies agreed within 0.13 meV per atom in nine of ten, but about one magnetic run in fifty ended in another state."}, "notes": ["A learned potential took the relaxation's first steps, and DFT finished it. No distortion of lower symmetry was looked for, except any that an order of spins or orbitals brings, so the crystal may be unstable against one.", "The hull is built from a list of measured and predicted phases of these elements, in the same method. Most of those were relaxed by a learned potential and then loosely by DFT, which in a few left the potential's cell as it was.", "The states at the Fermi level are averaged over about 0.1 eV.", "The formation energy is relative to fcc Sr (ferromagnetic in r²SCAN, unlike the real metal; the moments lower that metal by about 8 meV per Sr atom), fcc Ca, hcp Zn and tetragonal In.", "Our list of phases has no other structure of this formula, so none was compared."], "structure": {"cell": {"a": 4.789, "c": 29.94}, "sites": [["Sr", "3a", 0, 0, 0], ["Ca", "6c", 0, 0, 0.1276], ["Zn", "6c", 0, 0, 0.4084], ["In", "6c", 0, 0, 0.2552]], "relaxed_in": "r²SCAN", "before_relaxation": {"source": "a calculated one from the Alexandria database", "space_group": "R-3m", "cell": {"a": 4.819, "c": 30.034}, "sites": [["Sr", "3a", 0, 0, 0], ["Ca", "6c", 0, 0, 0.1282], ["Zn", "6c", 0, 0, 0.4076], ["In", "6c", 0, 0, 0.2559]]}}, "values": {"formation_energy_eV_per_atom": -0.412, "energy_above_hull_meV_per_atom": 52, "cohesive_energy_eV_per_atom": 2.37, "band_gap_eV": 0.0, "states_at_fermi_level_per_eV_per_atom": 0.33, "unenhanced_sommerfeld_coefficient_mJ_per_K2_per_mol_of_atoms": 0.78, "density_g_per_cm3": 4.42, "volume_Å3_per_atom": 28.32, "magnetic_order": "none", "dimensions_of_bonding": 3, "is_polar": false, "nearest_neighbours_Å": {"Zn–In": 2.77, "Ca–In": 3.14, "Sr–Zn": 3.56}, "neighbours": {"Sr": "6 Zn at 3.56 Å, 6 In at 3.62 Å and 2 Ca at 3.82 Å", "Ca": "4 In (3 at 3.14 and 1 at 3.82 Å), 3 Zn at 3.18 Å, 3 Ca at 3.62 Å and 1 Sr at 3.82 Å", "Zn": "3 In at 2.77 Å, 3 Ca at 3.18 Å and 3 Sr at 3.56 Å", "In": "3 Zn at 2.77 Å, 4 Ca (3 at 3.14 and 1 at 3.82 Å) and 3 Sr at 3.62 Å"}, "lowest_mixture_of_other_formulas": [{"formula": "CaZn2", "space_group": "Imma", "share_of_atoms": 0.429, "formation_energy_eV_per_atom": -0.318, "structure_is_from": "the Materials Project"}, {"formula": "CaIn", "space_group": "I4/mmm", "share_of_atoms": 0.286, "formation_energy_eV_per_atom": -0.586, "structure_is_from": "the Materials Project"}, {"formula": "SrIn", "space_group": "Fdd2", "share_of_atoms": 0.286, "formation_energy_eV_per_atom": -0.564, "structure_is_from": "the Materials Project"}], "energy_above_that_mixture_meV_per_atom": 52}, "notes_on_the_results": {"notes": ["No moments survive from a start with parallel spins."]}, "run_times": {"relaxation_and_ground_state": ["The learned potential PET-MAD, first guess at the structure, which DFT may not use (7 atoms): 12 s on 4 vCPUs (AMD EPYC).", "r²SCAN single point, 4 runs (7 atoms): from 9 s (200 k-points, light settings) to 15 s (512 k-points) on 4 vCPUs, summing to 50 s.", "r²SCAN relaxation (7 atoms, 242 k-points, 5 steps): 8 s on 16 vCPUs (AMD EPYC).", "r²SCAN single point with band energies (7 atoms, 256 k-points, bands at 150 k-points): 7 s on 16 vCPUs (AMD EPYC).", "Together these used 8.1 vCPU-minutes."]}}